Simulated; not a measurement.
{"series": "A molecule parts over two of the surface's atoms (the etchant: HCl; the surface: GaN(10-10), with one OH on each top Ga and one H on each top N; the atoms to which its halves are drawn: Ga and NH)", "what_changes": "the proton's relay", "about": "These values are gathered from the members' own records, and the series may have further members that aren't given here. A pair of members is compared in the methods that have both. The methods disagree on it if two put it in opposite orders, each by more than any stated margin, and it's otherwise too close to tell if one is within that margin. Signs are counted likewise. A percentage is null where the mean size is within the margin. Agreement between methods doesn't show that they're right.", "quantities": [{"quantity": "the reaction energy, in eV", "methods_and_checks": ["Plane-wave PAW DFT on slabs in VASP 6.6.1, with no zero-point terms. A learned potential proposed the structures, r²SCAN+rVV10 converged them, and any other method is a single point on those. This sort of step hasn't been checked against measurements. Where 17 saddles from the same search were set against experiments, mostly for small molecules on silicon and metals, r²SCAN+rVV10's energy from the gas was off by 0.38 eV on average (70% of their mean size), and too low in 16. These checks, and any counts of repeated searches, are from calculations in our DFT code, another code. The quickest 26 of 28 steps that were searched afresh in both codes had the same sort of outcome, though in one a search found only a part of the path. Their r²SCAN+rVV10 barriers and other energies differed by a mean 0.018 eV (under 2%), and by at most 0.05 eV but for two reaction energies (0.13 and 0.28 eV), whose searches probably found different products. The other 2 weren't compared. RPBE has no dispersion term, so can put a state that dispersion binds, as it does a large adsorbed molecule, far too high. The methods' agreement is therefore also counted without it. A relay comes back unchanged, so it can't change this energy. Any differences here only show which forms of the surface and the product each case's search found."], "members": [{"member": "H₂O", "r²SCAN+rVV10": 0.83, "HSE06-D3(BJ)": 0.88, "rev-vdW-DF2": 0.96, "RPBE": 1.69}, {"member": "none", "note": "It ends as Cl (on 1 Ga) + *NH–H.", "r²SCAN+rVV10": 0.83, "HSE06-D3(BJ)": 0.88, "rev-vdW-DF2": 0.96, "RPBE": 1.69}], "agreement": {"margin": 0.03, "all methods but RPBE": {"on_each_member's_sign": {"agree": 2, "disagree": 0}, "on_each_pair's_order": {"agree": 0, "disagree": 0, "too_close_to_tell": 1}}, "all methods": {"on_each_member's_sign": {"agree": 2, "disagree": 0}, "on_each_pair's_order": {"agree": 0, "disagree": 0, "too_close_to_tell": 1}}, "HSE06-D3(BJ) against r²SCAN+rVV10": {"on_each_member's_sign": {"agree": 2, "disagree": 0}, "on_each_pair's_order": {"agree": 0, "disagree": 0, "too_close_to_tell": 1}, "mean_difference": 0.05, "mean_absolute_difference_as_percent_of_the_mean_size": 6.0, "mean_absolute_difference_in_changes_between_members_as_percent_of_their_mean_size": null}, "rev-vdW-DF2 against r²SCAN+rVV10": {"on_each_member's_sign": {"agree": 2, "disagree": 0}, "on_each_pair's_order": {"agree": 0, "disagree": 0, "too_close_to_tell": 1}, "mean_difference": 0.13, "mean_absolute_difference_as_percent_of_the_mean_size": 15.7, "mean_absolute_difference_in_changes_between_members_as_percent_of_their_mean_size": null}, "RPBE against r²SCAN+rVV10": {"on_each_member's_sign": {"agree": 2, "disagree": 0}, "on_each_pair's_order": {"agree": 0, "disagree": 0, "too_close_to_tell": 1}, "mean_difference": 0.86, "mean_absolute_difference_as_percent_of_the_mean_size": 103.6, "mean_absolute_difference_in_changes_between_members_as_percent_of_their_mean_size": null}}}]}